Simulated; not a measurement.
{"formula": "Y3Au3Sb4", "space_group": "I-43d", "property": "dielectric response", "method": {"name": "r²SCAN perturbation theory, at 0 K", "program": "dft", "known_error": "In our tests against measurements, in r²SCAN, electronic permittivities over 5, in transition metals' compounds, were typically 16% too high (12 crystals), and static ones from 20 to 40 were 16% off (20, mostly measured at room temperature)."}, "notes": ["In our tests on crystals that have gaps under 1.5 eV and no Pb or Bi, the electronic permittivity was up to 40% off.", "The indices and the reflectance, at normal incidence, hold well below the gap and above the vibrations, and the polarisability is by Clausius and Mossotti's relation.", "Tensors have x along a and y in the plane of a and b, and a Born tensor is that of the atom at its site's listed position, with a row for each direction of the field.", "The listed frequencies are harmonic, at Γ and transverse, with each degenerate set given once. Stability away from Γ wasn't calculated.", "The static permittivity is for a cell that keeps its shape, so it leaves out any part from a piezoelectric strain.", "The values leave out spin–orbit coupling."], "caution": "Some of these results are doubtful; see the notes after them.", "structure": {"cell": {"a": 9.908}, "sites": [["Y", "12a", 0.375, 0, 0.25], ["Au", "12b", 0.875, 0, 0.25], ["Sb", "16c", 0.0867, 0.0867, 0.0867]], "relaxed_in": "r²SCAN", "starting_structure": "a measured one from the Crystallography Open Database"}, "values": {"static_permittivity": 30.8, "electronic_permittivity": 22.6, "ionic_permittivity": 8.18, "refractive_index": 4.76, "principal_refractive_indices": [4.757, 4.757, 4.757], "birefringence": 0.0, "reflectance_below_the_gap": 0.426, "electronic_polarisability_Å3_per_formula_unit": 51.0, "static_permittivity_tensor": [[30.8, 0, 0], [0, 30.8, 0], [0, 0, 30.8]], "electronic_permittivity_tensor": [[22.6, 0, 0], [0, 22.6, 0], [0, 0, 22.6]], "born_charges_e": [{"site": "Y", "mean": 3.33, "tensor": [[4.46, 0, 0], [0, 2.77, 0.11], [0, -0.11, 2.77]]}, {"site": "Au", "mean": -0.93, "tensor": [[-0.77, 0, 0], [0, -1.0, -0.21], [0, 0.21, -1.0]]}, {"site": "Sb", "mean": -1.8, "tensor": [[-1.8, -0.55, 0.03], [0.03, -1.8, -0.55], [-0.55, 0.03, -1.8]]}], "infrared_active_frequencies_cm-1": [52, 60, 108, 114, 133, 135, 147, 168], "permittivity_that_each_adds": [1.81, 0.68, 0.07, 0.95, 1.0, 3.48, 0.02, 0.17], "other_optical_frequencies_cm-1": [54, 69, 69, 69, 93, 95, 102, 119, 129, 134, 135, 147, 153, 156, 172], "highest_polar_longitudinal_frequency_cm-1": 169}, "ground_state": {"method": "r²SCAN", "program": "dft", "energy_above_hull_meV_per_atom": 0, "magnetic_order": "none"}, "notes_on_the_results": {"notes": ["The k-mesh may be coarse for the vibrations. It wasn't refined further, since a small error in their forces would change the static permittivity by under 4%.", "The least direct gap is only 0.89 eV in r²SCAN, whose gaps are usually too narrow, so the electronic permittivity and the figures that follow from it may be too large. In our tests r²SCAN's ε∞ was 7% above measurement in GaAs, but 29% in Cu₂O, whose band edge has d states.", "Of the 8.18 that the ions add to the mean permittivity, 3.48 comes from the vibration at 135 cm⁻¹ (kinetic energy 60% Y and 38% Sb), 1.81 from that at 52 cm⁻¹ (68% Au, 19% Y and 13% Sb) and 1.00 from that at 133 cm⁻¹ (53% Y, 29% Sb and 18% Au). The polar vibrations' mean frequency, weighted by what each adds and taken over inverse squares, is 83 cm⁻¹.", "The lowest optical vibration's kinetic energy is 68% Au, 19% Y and 13% Sb, and the highest one's 62% Sb and 37% Au.", "The remaining notes are on the crystal's structure and ground state.", "Without spin–orbit coupling, a narrow gap in r²SCAN of a compound of Sb, Te, Hg or Tl can be too wide as well as too narrow."]}, "run_times": {"this_property": ["r²SCAN DFPT Γ-point phonons, permittivity and Born charges with their ground state (20 atoms, 4×4×4 k-mesh, further k-points of its own for the field's response): 4.9 min on 16 vCPUs (AMD EPYC)."]}}